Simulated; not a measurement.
{"material": "MoIr₃ on 6H-SiC(000-1)", "family": "contacts to silicon carbide", "design": {"semiconductor": "6H-SiC", "face": "(000-1)", "contact": "MoIr3"}, "name": "MoIr₃ on 6H-SiC(000-1)", "semiconductor": "6H-SiC", "semiconductor_face": "(000-1)", "contact": "MoIr3", "contact_structure": "relaxed from COD 1523680", "contact_space_group": "P6_3/mmc", "spin": "none, so any magnetic order is left out", "terminating_element": null, "segregated_element": null, "method": "Periodic cells of alternating semiconductor and contact, each with two interfaces and its own orientation of the contact, which takes the strain. The learned potential PET-MAD chose each cell's endings and arrangement. Our DFT code then relaxed all but the semiconductor's middle in r²SCAN (PAW, 480 eV). A barrier joins r²SCAN's Fermi level to the bulk's HSE06 band edges through the electrostatic potential in that middle, with spin–orbit coupling in the valence edge. It is the named face's, and the interface energy is the mean of that face's and the opposite one's. The interface energy is against the bulk semiconductor and the strained contact, whose strain energy is the learned potential's, at the chemical potentials given, which are in the middle of any range that is left free, and against the pure element for any added atoms. That with no reservoir has each cell at the potentials that favour it least, of those that the two crystals allow. A relaxation has settled once its forces are under 0.12 eV/Å and the next step promises under 0.03 eV, or once they are under 0.35 eV/Å and two steps have gained under 0.03 eV.", "check_against_measurements": {"summary": "This method failed its comparison with measurements on such contacts. Against 8 published barriers of cleanly laid or reacted contacts on bare 6H-SiC, it was 0.39 eV off (root mean square), and 0.18 eV too high on average. Seven more, on oxygen-covered 3C-SiC, were 0.71 eV too low. Over all 15, the difference between two contacts was 0.51 eV off, which is worse than the 0.41 eV of predicting none, and had the right sign in only 12 of 23 pairs that differ by 0.2 eV or more. Most compounds, and interface energies, are unchecked. The calculated gaps are 0.11 to 0.14 eV under the measured ones in Hara's thesis (Kyoto University). So these values are this method's, and aren't known to be a real contact's.", "properties": {}}, "notes": ["with one cell, the barrier is that of the arrangement found, and another search could give a different one", "on this polar face the barrier is rough, as the potential's slope in the semiconductor's middle is followed in a straight line to the face", "every interface is clean and at 0 K; the search lets the outer 3 to 4 Å of each crystal mix, which for a reactive metal can take up most or all of the contact, as that may be only 11 Å thick", "the search is short and can miss the lowest arrangement, and the barriers have no image lowering or band bending", "the k-mesh is shifted to leave out the zone's centre, so states at a band's very edge aren't sampled; a negative barrier means that the Fermi level lies in the band, and its size is rough", "VASP supplied the band edges' small steps from the k-mesh to the true extrema, and the spin–orbit shift", "the search could add or remove outer atoms, so the element that meets the contact needn't be the one that usually ends this face"], "electron_barrier_eV": 2.23, "hole_barrier_eV": 0.68, "hse06_band_gap_eV": 2.91, "interface_energy_J_per_m2": 0.89, "interface_energy_with_no_reservoir_J_per_m2": 1.82, "values_are": "means over the cells", "cells_without_a_result": 0, "barrier_standard_error_eV": 0.27, "barrier_standard_error_is": "from the 0.27 eV by which such a contact's cells usually scatter", "chemical_potentials_against_the_elements_eV": {"Si": -0.36, "C": -0.36, "Mo": -0.72, "Ir": -0.24}, "cells": [{"contact_face": "(0001)", "contact_strains_percent": [-3.1, -3.1], "area_angstrom2": 24.6, "formula": "C24Ir18Mo4Si28", "electron_barrier_eV": 2.23, "hole_barrier_eV": 0.68, "interface_energy_J_per_m2": 0.89, "rough_electron_barrier_at_the_opposite_face_eV": 1.84, "k_mesh": [6, 6, 1], "largest_force_eV_per_angstrom": 0.047, "relaxation_settled": true, "thickest_mixed_layer_angstrom": 0.3, "contact_atoms": 22, "contact_atoms_over_3.6_angstrom_from_the_semiconductors": 10, "structure_from_the_learned_potential": {"lattice_angstrom": [[4.615, 2.664, 0.0], [-4.615, 2.664, 0.0], [-0.012, 0.02, 35.575]], "species": ["Mo", "Ir", "Ir", "Ir", "Si", "Ir", "Ir", "Ir", "Si", "Si", "Si", "C", "C", "C", "Si", "Si", "Si", "C", "C", "C", "Si", "Si", "Si", "C", "C", "C", "Si", "Si", "Si", "C", "C", "C", "Si", "Si", "Si", "C", "C", "C", "Si", "Si", "Si", "C", "C", "C", "Si", "Si", "Si", "C", "C", "C", "Si", "Si", "Si", "C", "C", "C", "Si", "Si", "Ir", "Ir", "Ir", "Si", "Ir", "Ir", "Ir", "Mo", "Mo", "Ir", "Ir", "Ir", "Ir", "Mo", "Ir", "Ir"], "cartesian_positions_angstrom": [[0.013, 5.318, -15.025], [0.036, 2.704, -15.085], [2.268, 1.315, -15.089], [2.352, 3.94, -15.084], [-1.528, 2.654, -13.083], [3.08, 2.353, -12.758], [1.041, 4.135, -12.754], [0.519, 1.478, -12.748], [3.086, 1.803, -10.419], [1.516, 4.437, -10.417], [0.018, 1.762, -10.414], [-1.541, 0.91, -9.757], [-3.058, 3.548, -9.758], [-0.014, 3.544, -9.756], [-3.072, 3.553, -7.874], [-1.539, 0.895, -7.874], [-0.003, 3.552, -7.874], [-4.615, 2.666, -7.25], [1.538, 2.666, -7.248], [-1.538, 2.666, -7.239], [-1.537, 2.666, -5.352], [0.001, 0.001, -5.356], [1.54, 2.666, -5.355], [1.539, 0.889, -4.717], [-1.538, 0.889, -4.717], [0.001, 3.554, -4.717], [1.538, 0.888, -2.831], [-1.538, 0.888, -2.831], [0.0, 3.553, -2.831], [0.0, 1.776, -2.204], [1.538, 4.441, -2.204], [-1.538, 4.441, -2.204], [0.0, 1.776, -0.317], [1.538, 4.441, -0.317], [-1.538, 4.441, -0.317], [-1.538, 2.664, 0.307], [0.0, 0.0, 0.307], [1.538, 2.664, 0.307], [-1.538, 2.664, 2.2], [0.0, 0.0, 2.2], [1.538, 2.664, 2.2], [0.0, 1.776, 2.831], [1.538, 4.441, 2.831], [-1.538, 4.441, 2.831], [-0.0, 1.769, 4.728], [1.534, 4.44, 4.727], [-1.536, 4.44, 4.728], [1.547, 0.89, 5.346], [-1.548, 0.891, 5.345], [-0.001, 3.538, 5.344], [-1.488, 0.859, 7.259], [-0.002, 3.607, 7.257], [1.49, 0.855, 7.261], [0.0, -0.003, 7.793], [1.538, 2.662, 7.85], [-1.538, 2.662, 7.862], [1.54, 2.669, 9.68], [-1.536, 2.669, 9.701], [2.074, 1.207, 11.43], [0.007, 2.938, 11.433], [-2.073, 1.198, 11.432], [0.004, 0.007, 11.802], [0.812, 4.003, 13.808], [3.06, 2.641, 13.808], [0.755, 1.372, 13.809], [-1.533, 2.671, 13.823], [0.004, 0.007, 16.029], [2.305, 1.339, 16.034], [0.006, 2.677, 16.034], [-2.302, 1.332, 16.034], [0.767, 1.344, 18.274], [-1.534, 2.672, 18.28], [0.78, 4.006, 18.275], [3.076, 2.667, 18.275]]}, "structure_relaxed_in_r2scan": {"lattice_angstrom": [[4.615, 2.664, 0.0], [-4.615, 2.664, 0.0], [-0.009, 0.019, 35.545]], "species": ["Mo", "Ir", "Ir", "Ir", "Si", "Ir", "Ir", "Ir", "Si", "Si", "Si", "C", "C", "C", "Si", "Si", "Si", "C", "C", "C", "Si", "Si", "Si", "C", "C", "C", "Si", "Si", "Si", "C", "C", "C", "Si", "Si", "Si", "C", "C", "C", "Si", "Si", "Si", "C", "C", "C", "Si", "Si", "Si", "C", "C", "C", "Si", "Si", "Si", "C", "C", "C", "Si", "Si", "Ir", "Ir", "Ir", "Si", "Ir", "Ir", "Ir", "Mo", "Mo", "Ir", "Ir", "Ir", "Ir", "Mo", "Ir", "Ir"], "cartesian_positions_angstrom": [[0.015, 5.314, -14.946], [0.027, 2.692, -15.1], [2.271, 1.303, -15.107], [2.356, 3.943, -15.108], [-1.519, 2.648, -13.033], [3.08, 2.342, -12.774], [1.052, 4.126, -12.77], [0.528, 1.473, -12.766], [3.084, 1.805, -10.416], [1.514, 4.435, -10.414], [0.017, 1.76, -10.411], [-1.541, 0.913, -9.762], [-3.056, 3.546, -9.765], [-0.019, 3.543, -9.764], [-3.071, 3.552, -7.873], [-1.54, 0.898, -7.872], [-0.006, 3.551, -7.872], [-4.616, 2.667, -7.252], [1.538, 2.666, -7.251], [-1.539, 2.667, -7.235], [-1.538, 2.666, -5.347], [0.0, 0.001, -5.354], [1.538, 2.666, -5.354], [1.537, 0.89, -4.72], [-1.538, 0.888, -4.72], [0.001, 3.554, -4.72], [1.538, 0.888, -2.831], [-1.538, 0.888, -2.831], [0.0, 3.553, -2.831], [0.0, 1.776, -2.204], [1.538, 4.441, -2.204], [-1.538, 4.441, -2.204], [0.0, 1.776, -0.317], [1.538, 4.441, -0.317], [-1.538, 4.441, -0.317], [-1.538, 2.664, 0.307], [0.0, 0.0, 0.307], [1.538, 2.664, 0.307], [-1.538, 2.664, 2.2], [0.0, 0.0, 2.2], [1.538, 2.664, 2.2], [0.0, 1.776, 2.831], [1.538, 4.441, 2.831], [-1.538, 4.441, 2.831], [0.0, 1.774, 4.723], [1.536, 4.443, 4.723], [-1.536, 4.443, 4.723], [1.547, 0.893, 5.346], [-1.546, 0.894, 5.346], [-0.001, 3.544, 5.346], [-1.495, 0.867, 7.245], [-0.002, 3.603, 7.246], [1.497, 0.864, 7.246], [-0.0, 0.001, 7.806], [1.538, 2.667, 7.846], [-1.538, 2.665, 7.856], [1.539, 2.67, 9.661], [-1.541, 2.664, 9.682], [2.083, 1.21, 11.426], [0.001, 2.92, 11.436], [-2.091, 1.207, 11.444], [-0.0, 0.002, 11.729], [0.816, 4.01, 13.784], [3.072, 2.631, 13.795], [0.747, 1.366, 13.792], [-1.535, 2.672, 13.781], [0.011, 0.004, 16.004], [2.299, 1.339, 16.015], [0.01, 2.681, 16.019], [-2.298, 1.33, 16.015], [0.773, 1.344, 18.233], [-1.537, 2.668, 18.266], [0.782, 3.999, 18.242], [3.082, 2.66, 18.237]]}}], "notes_on_the_results": {"notes": ["the search could add or remove atoms at the chemical potentials given, as if from a reservoir, and the interface energy includes what that gained; had the two crystals been their only source, with pure elements left over, the same cells would give 1.82 J/m², or less if those elements reacted in turn"]}, "run_times": ["structure search with the learned potential PET-MAD, 2 runs (74 to 158 atoms): 351 to 608 s each on 16 vCPUs (AMD EPYC, Intel Xeon).", "r²SCAN relaxation in our DFT code (74 atoms): 216 s on 16 vCPUs (Intel Xeon).", "r²SCAN single point in our DFT code (74 atoms): 195 s on 16 vCPUs (Intel Xeon)."]}